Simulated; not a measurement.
{"fragment": "Ni(tmeda)Cl2", "formula": "NiC6H16N2Cl2", "covered_by": "N(CH3)2*, 4 in the cell, or 2.6 a nm²", "abbreviations": {"tmeda": "tetramethylethylenediamine, C6H16N2"}, "face": "NiSi(111)", "about": "Part of a network of reactions for the thermal atomic layer deposition of NiSi on itself. The slab was cut from the crystal at rev-vdW-DF2's lattice (a = 5.156, b = 3.364, c = 5.600 Å), and is 8.2 Å thick, with its lowest 57% of atoms held and Ni and Si outermost. In rev-vdW-DF2 it had the lowest surface energy, by only 1 to 3%, of 39 endings of 9 low-index faces that aren't polar, each in its smallest cell, at chemical potentials midway between those of the film's equilibria with its two neighbouring solids. In rev-vdW-DF2's tests of this slab with Cl, CO and an adatom, a finer k-mesh than the energies' moved an energy of adsorption by up to 0.01 eV (0.8%), a wider cell (where the site was the same) by 0.009 eV (0.7%), and more held layers by 0.03 eV (2.3%), where the percentages are of those energies' mean size.", "method": "Plane-wave PAW DFT in our DFT code. rev-vdW-DF2 made the structures and vibrations, from starts that learned potentials proposed, and r²SCAN+rVV10, optB88-vdW and RPBE are single points on those structures. optB88-vdW is close kin to rev-vdW-DF2, so their agreement shows little. RPBE has no dispersion, so it binds large fragments too weakly, to the slab and to each other. A star marks what is adsorbed. Energies are electronic, with no zero-point energy unless they say so. PET-MAD ran with D3 dispersion. The slab is Ni56Si64, with its lowest 68 atoms held, in a cell of 1.54 nm² by 30 Å, with a dipole correction. Its k-mesh is 2×2 shifted for structures and 3×3 shifted for energies, which are extrapolated from a Gaussian smearing of 0.2 eV. Each energy had a search for lower electronic states. rev-vdW-DF2's also tested for a magnet, and the other methods have spin only where it found one. In a bond or a structure the slab's atoms are marked (s) and the layer's (l), and z is from the slab's highest atom under the layer alone. Atoms count as bonded within 1.22 times the sum of their covalent radii plus 0.1 Å, and hollows of different stacking aren't told apart. Wavenumbers are with the slab held still, so by the reduced mass the stretch of a bond to one of its atoms is too low, by up to about half where that atom is much the lighter. The layer is held still too, so the stretch of a heavy atom's bond to one of its light atoms can be several times too low. The layer's copies are spectators, and whatever the equation names is added to them. Every structure has that same count, which stay whole on the slab but are arranged anew, and its energy is taken against the layer alone, as its own search arranged it, which needn't be the lowest way. What is added can squeeze the spectators into the rest of a small cell, which can cost more than on a wide face at this coverage. Only a metal atom that is added, bare or in a complex, may bond to spectators, and not if one of its ligands is their like. Any other bond to one counts as another species, and so as another step. Whether such a layer would form, or last at a process's temperature, isn't tested here.", "the_layer_alone_in_rev-vdW-DF2": {"copies_by_their_bonds": {"N to 1 Si": 4}}, "known_errors": ["Against 9 binding energies of H, O and small molecules on Ru, Rh and Ir, derived from measurements, the mean absolute error was 0.33 eV (29% of the mean size) in rev-vdW-DF2, 0.49 (43%) in r²SCAN+rVV10, 0.33 (29%) in optB88-vdW and 0.29 (25%) in RPBE. In rev-vdW-DF2, all of them were too strong. RPBE's error is mostly that of NH₃ and two alkanes, which it binds too weakly or not at all. In rev-vdW-DF2, 7 differences between them of over 0.2 eV (0.61 on average) were 25% off, and 100% had the right sign. So rev-vdW-DF2 missed our pass mark (0.2 eV and 25%, with differences under 50% off and 85% right in sign). Trends between faces are barely tested. No measured case had a halogen, a precursor or a large ligand, or was on Mo or a compound.", "In all 26 whole reactions that were checked against tabulated enthalpies (of metal halides, carbonyls and RuO₄), all four methods put the way from the gaseous precursor to the film too far uphill, by a mean 1.6 to 1.9 eV a molecule (47% to 57% of the mean size). Their spread doesn't show this error, and how it's shared among the steps is unknown.", "That check is of clean faces. Among spectators only two values were checked, water's binding among O on Ru and CO's barrier to burning among O on Rh (with 0.44 of a layer, against the measured 0.5), and the mean absolute error was 0.18 eV (20% of the mean size) in rev-vdW-DF2, 0.33 (37%) in r²SCAN+rVV10, 0.18 (21%) in optB88-vdW and 0.27 (30%) in RPBE. These are too few for a pass.", "A lower arrangement may exist. A fragment that is no step's reactant has seldom had such a start.", "Of 161 random states and tops on covered faces, a search twice as long from another seed found one lower by over 0.1 eV for 29 (18%), by 1.12 eV at most, and only a higher one for 25. It found one for 1 of the 2 that had none.", "In 14 random cases with no spin in the narrower cells, VASP's r²SCAN+rVV10 gave the saddles' heights over their two ends within 0.008 eV of this program's on average (1.0% of their mean size), and 0.04 eV at worst."], "search": "The learned potential PET-MAD relaxed 56 starts, and then 32 changes to the lowest. The starts brought the free molecule down onto the layer or into a hole in it, or took its poses from the clean face, so a lower form may lie behind a barrier. Some were set aside, as it broke up (5 starts); one of the slab's atoms left its site (1 start). Another learned potential relaxed the lowest again. DFT relaxed 5 of the proposed structures.", "reaction": "Ni(tmeda)Cl2(g) → Ni(tmeda)Cl2*", "its_energy_eV": {"covered": {"rev-vdW-DF2": -0.86, "optB88-vdW": -1.11, "signs": "differ, but only by RPBE's"}, "clean": {"rev-vdW-DF2": -2.21, "r²SCAN+rVV10": -2.18, "optB88-vdW": -2.35, "RPBE": -0.49}}, "rise_from_the_clean_face_eV": {"rev-vdW-DF2": 1.36, "optB88-vdW": 1.24, "signs": "agree"}, "in_rev-vdW-DF2": {"bonded": "no bond to the slab", "bonded_on_the_clean_face": "Ni to 1 Si; Cl to 1 Si (×2)", "bonds_to_the_slab_Å": "none, and the nearest contact is 2.94 Å", "own_bonds_Å": {"Ni1–N6": 1.99, "C2–N6": 1.49, "N6–C7": 1.49, "N6–C11": 1.49, "C11–C14": 1.51, "Ni1–N17": 2.0, "C14–N17": 1.49, "N17–C18": 1.48, "N17–C22": 1.48, "Ni1–Cl26": 2.17, "Ni1–Cl27": 2.16}, "bader_charge_e": -0.06, "bader_charges_e": {"Ni1": 0.72, "C2": 0.29, "N6": -0.91, "C7": 0.26, "C11": 0.3, "C14": 0.3, "N17": -0.91, "C18": 0.29, "C22": 0.29, "Cl26": -0.57, "Cl27": -0.53}, "work_function_eV": {"the_layer_alone": 3.89, "with_it": 3.26}, "wavenumbers_cm-1": "27 32 41 42 55 59 75 96 151 192 196 206 222 233 240 248 270 286 292 296 302 349 360 393 405 436 447 477 495 590 754 791 924 937 970 975 988 1027 1042 1073 1079 1105 1145 1169 1191 1219 1227 1259 1265 1328 1364 1376 1378 1402 1408 1414 1419 1430 1435 1439 1440 1445 1449 1453 1464 2898 2908 2908 2916 2919 2937 2983 3002 3009 3015 3016 3022 3056 3060 3068 3074", "to_the_nearest_spectators_Å": ["H9–N(l) 2.59", "H3–N(l) 2.77", "Cl26–H(l) 2.95"], "structure_Å": "Ni1 0.00 0.00 4.58; C2 1.28 -2.41 3.53; H3 1.57 -1.89 2.61; H4 2.03 -2.22 4.31; H5 1.21 -3.49 3.32; N6 -0.04 -1.90 3.99; C7 -1.02 -2.07 2.88; H8 -0.75 -1.37 2.07; H9 -0.99 -3.11 2.49; H10 -2.03 -1.84 3.22; C11 -0.46 -2.71 5.17; H12 0.43 -2.88 5.79; H13 -0.84 -3.70 4.85; C14 -1.51 -1.94 5.93; H15 -1.79 -2.45 6.87; H16 -2.42 -1.83 5.33; N17 -0.99 -0.57 6.22; C18 -0.04 -0.60 7.36; H19 0.81 -1.25 7.13; H20 -0.55 -0.96 8.27; H21 0.34 0.42 7.51; C22 -2.13 0.30 6.58; H23 -1.75 1.30 6.80; H24 -2.82 0.37 5.72; H25 -2.66 -0.12 7.45; Cl26 0.22 2.02 5.34; Cl27 0.86 0.62 2.69; N(l) -1.66 -5.50 1.77; N(l) 4.15 -2.32 1.72; H(l) 1.40 3.65 3.18"}, "notes": ["Each method takes the free molecule at its own lowest spin, with 0 unpaired electrons in rev-vdW-DF2, but 2 in r²SCAN+rVV10 and 2 in RPBE. On the surface they all began from rev-vdW-DF2's spin, so one that favours another may bind it too weakly, by up to several tenths of an eV.", "Ni(tmeda)Cl2* is bound differently on the clean face (Ni to 1 Si; Cl to 1 Si (×2)), so the two faces' values are of unlike states."], "doubts": ["Some of these results are doubtful; see the notes after them."], "notes_on_the_results": {"doubts": ["In rev-vdW-DF2 1 of 5 starts of Ni(tmeda)Cl2* didn't stay as they were. The lowest of those became Ni(tmeda)Cl* + Cl*, 0.02 eV above the given state, which may be short-lived.", "On PET-MAD 17 of 112 starts of Ni(tmeda)Cl2* on the clean face broke up, so it may split as it lands. Its state is only the lowest that stayed whole."]}, "run_times": ["a search for a fragment's layers with the learned potential PET-MAD (228 atoms): 10,190 s on 16 vCPUs (Intel Xeon).", "anneals by molecular dynamics, and relaxations with a learned potential, and not DFT (156 atoms): 132 s on one shared H100.", "relaxations with a learned potential, and not DFT, 2 runs (156 to 183 atoms): 2 to 4 s each on one shared H100.", "rev-vdW-DF2 relaxation of a slab in our DFT code, 9 runs (156 to 183 atoms): 321 to 5,641 s each on 16 vCPUs (AMD EPYC, Intel Xeon).", "rev-vdW-DF2 single point on a slab in our DFT code, with a search for lower electronic states, 3 runs (156 atoms): 67 to 1,581 s each on 16 vCPUs (Intel Xeon).", "a search for a fragment's poses with the learned potential PET-MAD (147 atoms): 1,884 s on 16 vCPUs (AMD EPYC).", "a search for a fragment's poses among spectators with the learned potential PET-MAD (183 atoms): 878 s on 16 vCPUs (AMD EPYC).", "r²SCAN+rVV10 single point on a slab in our DFT code, with a search for lower electronic states, 2 runs (156 to 183 atoms): 455 to 530 s each on 16 vCPUs (Intel Xeon).", "optB88-vdW single point on a slab in our DFT code, with a search for lower electronic states, 2 runs (156 to 183 atoms): 128 to 155 s each on 16 vCPUs (AMD EPYC, Intel Xeon).", "RPBE single point on a slab in our DFT code, with a search for lower electronic states, 2 runs (156 to 183 atoms): 107 to 223 s each on 16 vCPUs (Intel Xeon).", "a run of our DFT code that needed more memory (183 atoms): 780 s on 16 vCPUs (AMD EPYC).", "rev-vdW-DF2 single point on a slab in our DFT code, with a search for lower electronic states (183 atoms): 363 s on 32 vCPUs (AMD EPYC).", "rev-vdW-DF2 force constants of an adsorbate by finite differences in our DFT code, 5 runs (183 atoms): 1,000 to 2,811 s each on 16 vCPUs (AMD EPYC, Intel Xeon)."]}